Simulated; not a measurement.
{"fragment": "CH3", "formula": "CH3", "covered_by": "Me-amd*, 4 in the cell, or 2.5 a nm²", "abbreviations": {"Me-amd": "N,N'-dimethylacetamidinate, C4H9N2"}, "face": "RuAl(100)", "about": "Part of a network of reactions for the thermal atomic layer deposition of RuAl on itself. The slab was cut from the crystal at rev-vdW-DF2's lattice (a = 2.993 Å), and is 8.8 Å thick, with its lowest 57% of atoms held and Al outermost. In rev-vdW-DF2 it had the lowest surface energy of 8 endings of 5 low-index faces that aren't polar, each in its smallest cell, at chemical potentials midway between those of the film's equilibria with its two neighbouring solids. In rev-vdW-DF2's tests of this slab with Cl, CO and an adatom, a finer k-mesh than the energies' moved an energy of adsorption by up to 0.02 eV (0.9%), a wider cell (where the site was the same) by 0.02 eV (0.9%), and more held layers by 0.02 eV (1.2%), where the percentages are of those energies' mean size.", "method": "Plane-wave PAW DFT in our DFT code. rev-vdW-DF2 made the structures and vibrations, from starts that learned potentials proposed, and r²SCAN+rVV10, optB88-vdW and RPBE are single points on those structures. optB88-vdW is close kin to rev-vdW-DF2, so their agreement shows little. RPBE has no dispersion, so it binds large fragments too weakly, to the slab and to each other. A star marks what is adsorbed. Energies are electronic, with no zero-point energy unless they say so. PET-MAD ran with D3 dispersion. The slab is Al72Ru54, with its lowest 72 atoms held, in a cell of 1.61 nm² by 27.5 Å, with a dipole correction. Its k-mesh is 2×2 shifted for structures and 3×3 for energies, which are extrapolated from a Gaussian smearing of 0.2 eV. Each energy had a search for lower electronic states. rev-vdW-DF2's also tested for a magnet, and the other methods have spin only where it found one. In a bond or a structure the slab's atoms are marked (s) and the layer's (l), and z is from the slab's highest atom under the layer alone. Atoms count as bonded within 1.22 times the sum of their covalent radii plus 0.1 Å, and hollows of different stacking aren't told apart. Wavenumbers are with the slab held still, so by the reduced mass the stretch of a bond to one of its atoms is too low, by up to about half where that atom is much the lighter. The layer is held still too, so the stretch of a heavy atom's bond to one of its light atoms can be several times too low. The layer's copies are spectators, and whatever the equation names is added to them. Every structure has that same count, which stay whole on the slab but are arranged anew, and its energy is taken against the layer alone, as its own search arranged it, which needn't be the lowest way. What is added can squeeze the spectators into the rest of a small cell, which can cost more than on a wide face at this coverage. Only a metal atom that is added, bare or in a complex, may bond to spectators, and not if one of its ligands is their like. Any other bond to one counts as another species, and so as another step. Whether such a layer would form, or last at a process's temperature, isn't tested here.", "the_layer_alone_in_rev-vdW-DF2": {"copies_by_their_bonds": {"N to 1 Al (×2)": 4}}, "known_errors": ["Against 9 binding energies of H, O and small molecules on Ru, Rh and Ir, derived from measurements, the mean absolute error was 0.33 eV (29% of the mean size) in rev-vdW-DF2, 0.49 (43%) in r²SCAN+rVV10, 0.33 (29%) in optB88-vdW and 0.29 (25%) in RPBE. In rev-vdW-DF2, all of them were too strong. RPBE's error is mostly that of NH₃ and two alkanes, which it binds too weakly or not at all. In rev-vdW-DF2, 7 differences between them of over 0.2 eV (0.61 on average) were 25% off, and 100% had the right sign. So rev-vdW-DF2 missed our pass mark (0.2 eV and 25%, with differences under 50% off and 85% right in sign). Trends between faces are barely tested. No measured case had a halogen, a precursor or a large ligand, or was on Mo or a compound.", "That check is of clean faces. Among spectators only two values were checked, water's binding among O on Ru and CO's barrier to burning among O on Rh (with 0.44 of a layer, against the measured 0.5), and the mean absolute error was 0.18 eV (20% of the mean size) in rev-vdW-DF2, 0.33 (37%) in r²SCAN+rVV10, 0.18 (21%) in optB88-vdW and 0.27 (30%) in RPBE. These are too few for a pass.", "A lower arrangement may exist. A fragment that is no step's reactant has seldom had such a start.", "Of 161 random states and tops on covered faces, a search twice as long from another seed found one lower by over 0.1 eV for 29 (18%), by 1.12 eV at most, and only a higher one for 25. It found one for 1 of the 2 that had none.", "In 14 random cases with no spin in the narrower cells, VASP's r²SCAN+rVV10 gave the saddles' heights over their two ends within 0.008 eV of this program's on average (1.0% of their mean size), and 0.04 eV at worst."], "search": "The learned potential PET-MAD relaxed 68 starts, and then 32 changes to the lowest. Some were set aside, as a spectator broke up (13 starts). Another learned potential relaxed the lowest again. DFT relaxed 4 of the proposed structures.", "reaction": "CH3(g) → CH3*", "its_energy_eV": {"covered": {"rev-vdW-DF2": -2.39, "r²SCAN+rVV10": -2.2, "optB88-vdW": -2.45, "RPBE": -1.71, "range": "0.74 eV, 34% of their mean size (0.25 eV without RPBE)", "signs": "agree"}, "clean": {"rev-vdW-DF2": -2.35, "r²SCAN+rVV10": -2.12, "optB88-vdW": -2.38, "RPBE": -2.03}}, "rise_from_the_clean_face_eV": {"rev-vdW-DF2": -0.04, "r²SCAN+rVV10": -0.08, "optB88-vdW": -0.07, "RPBE": 0.32, "range": "0.40 eV, 314% of their mean size (0.04 eV without RPBE)", "signs": "differ, but only by RPBE's"}, "in_rev-vdW-DF2": {"bonded": "C to 1 Al", "bonded_on_the_clean_face": "C to 1 Al", "bonds_to_the_slab_Å": {"C1–Al(s)": [2.03]}, "own_bonds_Å": {"C1–H2": 1.1, "C1–H3": 1.1, "C1–H4": 1.1}, "bader_charge_e": -0.79, "bader_charges_e": {"C1": -0.64, "H2": -0.05, "H3": -0.05, "H4": -0.05}, "work_function_eV": {"the_layer_alone": 2.05, "with_it": 2.23}, "to_the_nearest_spectators_Å": ["H2–H(l) 2.04", "H3–H(l) 2.09", "H3–H(l) 2.15"], "structure_Å": "C1 0.00 0.00 2.13; H2 0.97 0.21 2.61; H3 -0.70 0.79 2.46; H4 -0.38 -0.96 2.54; Al(s) 0.13 -0.04 0.11; H(l) 2.68 -0.76 3.14; H(l) -2.58 0.22 3.18; H(l) 0.04 2.68 3.17"}, "notes": ["Some of the clean face's values are from a cell of another width."], "run_times": ["a search for a fragment's layers with the learned potential PET-MAD (246 atoms): 6,100 s on 16 vCPUs (AMD EPYC).", "anneals by molecular dynamics, and relaxations with a learned potential, and not DFT (186 atoms): 142 s on one shared H100.", "relaxations with a learned potential, and not DFT, 2 runs (186 to 190 atoms): 2 to 3 s each on one shared H100.", "rev-vdW-DF2 relaxation of a slab in our DFT code, 8 runs (186 to 190 atoms): 243 to 938 s each on 16 vCPUs (AMD EPYC, Intel Xeon).", "rev-vdW-DF2 single point on a slab in our DFT code, with a search for lower electronic states, 4 runs (186 to 190 atoms): 67 to 484 s each on 16 vCPUs (AMD EPYC).", "a search for a fragment's poses with the learned potential PET-MAD (130 atoms): 152 s on 16 vCPUs (AMD EPYC).", "a search for a fragment's poses among spectators with the learned potential PET-MAD (190 atoms): 1,096 s on 16 vCPUs (AMD EPYC).", "r²SCAN+rVV10 single point on a slab in our DFT code, with a search for lower electronic states, 2 runs (186 to 190 atoms): 220 to 242 s each on 16 vCPUs (AMD EPYC).", "optB88-vdW single point on a slab in our DFT code, with a search for lower electronic states, 2 runs (186 to 190 atoms): 230 to 398 s each on 16 vCPUs (Intel Xeon).", "RPBE single point on a slab in our DFT code, with a search for lower electronic states, 2 runs (186 to 190 atoms): 143 to 250 s each on 16 vCPUs (Intel Xeon).", "rev-vdW-DF2 force constants of an adsorbate by finite differences in our DFT code (190 atoms): 585 s on 16 vCPUs (AMD EPYC)."]}